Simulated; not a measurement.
{"formula": "NH4PbCl3", "space_group": "R3", "property": "refractive index and optical absorption", "method": {"name": "r²SCAN by independent particles, moved to HSE06's gap, without excitons, local fields, phonons or spin–orbit coupling", "program": "dft", "known_error": "In our tests on 54 crystals with direct gaps over 1.2 eV, it missed the refractive index measured below the gap by 3% on average, while Abbe numbers were about a quarter too high, and absorption near the edge was often only half the measured."}, "notes": ["If p, d or f levels of Pb form a band edge, spin–orbit coupling mixes them, which can shrink the spread between polarisations.", "The onsets share the error of HSE06's gap. In our tests on 56 compounds of Tl, Pb or Bi, HSE06 without spin–orbit coupling missed the measured gap by 0.5 eV on average, and was usually too wide.", "If this is a halide perovskite, its gap with the coupling is far too narrow: in our tests by 0.5 eV with germanium, and in static cubic cells by 1.1 to 2.1 with tin and 1.5 with lead.", "Coordinates of k are in the reciprocal axes of the conventional cell.", "The remaining notes are on the crystal's structure and ground state.", "Without spin–orbit coupling, the gap in r²SCAN of a halide of Tl or Pb is typically about 10% too narrow.", "With spin–orbit coupling a gap in r²SCAN is usually too narrow, so it needn't be nearer the real one than the gap without."], "caution": "Some of these results are doubtful; see the notes after them.", "structure": {"cell": {"a": 7.532, "c": 10.759}, "sites": [["N", "3a", 0, 0, 0], ["H", "3a", 0, 0, 0.0951], ["H", "9b", 0.1307, 0.0019, 0.9692], ["Pb", "3a", 0, 0, 0.4353], ["Cl", "9b", 0.0125, 0.4269, 0.9192]], "relaxed_in": "r²SCAN", "starting_structure": "a calculated one from the Open Quantum Materials Database"}, "values": {"refractive_index_at_long_wavelengths": 1.83, "electronic_permittivity": 3.36, "refractive_index_at_589_nm": 1.9, "refractive_index_at_589_nm_by_polarisation": {"across c": 1.88, "along c": 1.94}, "birefringence_at_long_wavelengths": 0.047, "birefringence_at_589_nm": 0.058, "abbe_number": 16, "onset_of_direct_absorption_at_1_per_μm_eV": 3.76, "onset_above_band_gap_eV": 0.25, "onset_of_direct_absorption_at_10_per_μm_eV": 4.08, "direct_absorption_at_589_nm_per_μm": 0, "efficiency_of_an_ideal_solar_cell_0.5_μm_thick_by_direct_absorption_percent": 0.3}, "ground_state": {"method": "r²SCAN", "program": "dft", "energy_above_hull_meV_per_atom": 24, "magnetic_order": "none"}, "notes_on_the_results": {"notes": ["Every transition is moved up by 0.41 eV, which makes the least direct gap 3.75 eV, as in HSE06. The band gap in HSE06 is 3.51 eV, and without phonons nothing is absorbed between the two.", "The transition across r²SCAN's least direct gap, at a point near k = (0, 0, 1.32), is allowed: its Kane energy 2|p|²/m is 2.88 eV, as a mean over polarisations (4.3 across c and 0.00 along c).", "Some polarisation reaches 1 per μm at 3.75 eV, and at 3.84 eV all of them do, a spread of 0.09 eV. By axis, it is first reached at 3.75 eV across c and 3.84 eV along c.", "Up to 11 eV, the mean ε₂, smoothed by 0.1 eV, has peaks of 3.5 at 5.1 eV, 3.4 at 6.1 eV and 2.5 at 9.7 eV.", "Spin–orbit coupling, which is left out, narrows the least direct gap by 1.15 eV, and may move the onsets by as much. The Abbe number would be lower, with the edge so near to blue light. A solar cell's efficiency could be far from this one."]}, "run_times": {"this_property": ["HSE06 single point with band energies (9 atoms, 32 k-points, bands at 2 k-points): 10 s on 16 vCPUs (AMD EPYC).", "r²SCAN single point with independent-particle optics (9 atoms, 108 k-points, 57 bands, k·p interpolation between the k-points): 36 s on 4 vCPUs (Intel Xeon).", "r²SCAN single point with independent-particle optics (9 atoms, 108 k-points, 1 k-point for the optics, 17 empty bands): 22 s on 4 vCPUs (Intel Xeon).", "Together these used 6.5 vCPU-minutes."]}}